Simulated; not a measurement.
{"material": "amorphous Ga₂₉Ge₁₃Se₅₈", "nominal_atomic_percent": {"Ga": 29.0, "Ge": 13.0, "Se": 58.0}, "how_its_cells_were_made": "A learned potential (a NEP) cooled 6 melts of about 100 atoms (starting temperature 1200 K) at 0.7 K/ps, under 0.3 GPa, and another, PET-MAD, annealed them. VASP, in r²SCAN+rVV10 without spin, then relaxed each glass's atoms and volume at 0 K. The melts were cooled under a load, which was chosen to bring six trial glasses near their measured densities. So fast a quench leaves more disorder than a real glass has, and the composition may really crystallise or unmix.", "cells": 5, "density": {"method": "The volume that VASP's r²SCAN+rVV10 gave after the learned potential's quench.", "known_error": "It was about 4% under the measured density in 32 chalcogenide glasses and films.", "g_per_cm3": 4.68}, "thermal_conductivity": {"method": "Calculated by the harmonic theory of Allen and Feldman, in r²SCAN+rVV10 without spin, by our plane-wave PAW DFT code. That relaxed each cell's atoms again at its volume, to 0.003 eV/Å, and found its force constants by perturbation theory, at 420 eV and Γ. They were interpolated to 4×4×4 wavevectors, with the long-ranged forces of the Born charges. A mode's diffusivity sums its couplings to the others by the heat flux, and we gave that sum's delta function a Gaussian's standard deviation of 0.46 to 0.49 meV, which is four spacings of the lower half of the modes. The modes have Bose–Einstein statistics, and the structure is frozen at every temperature. Anharmonicity, the long free paths of sound waves, any electrons' heat and a film's interfaces are left out.", "known_error": "It usually reads low, and it failed its check on changes. For about 35 chalcogenide glasses and films at room temperature, it gave a median of about 0.75 of the measured value, and 0.6 to 1.15 for eight in ten. Most bulk selenides read about 0.7, as did Ge₂Sb₂Te₅, the best-measured film, while one laboratory's films and two Te-rich glasses mostly read high. It followed the changes among bulk Ge–Ga–Se glasses, but among like tellurides it did worse than assuming none. Other temperatures are unchecked, and many such glasses soften or crystallise below 600 K.", "numerical_tests": "In tests on about ten chalcogenide cells, another k-point moved the value at 300 K by up to 4%, and the recommended 500 eV by about 1% at most. Leaving out the Born charges' forces lowered it by 2 to 6%. VASP's force constants, with our own sum, gave 7% more in one cell. Twice the atoms moved GeSe₂'s by −1 ± 3%.", "at_300_k_w_per_m_k": 0.223, "its_standard_error_over_the_cells": 0.005, "by_cell_at_300_k_w_per_m_k": {"1": 0.233, "2": 0.225, "3": 0.212, "4": 0.234, "5": 0.213}, "thermal_diffusivity_at_300_k_mm2_per_s": 0.153, "by_temperature_w_per_m_k": {"100 K": 0.189, "150 K": 0.208, "200 K": 0.216, "250 K": 0.221, "300 K": 0.223, "400 K": 0.226, "500 K": 0.227, "600 K": 0.228}}, "minimum_thermal_conductivity": {"method": "Cahill and Pohl's formula, for comparison, with the speeds of sound from Voigt's averages of VASP's r²SCAN+rVV10 elastic constants. For those a learned potential proposed how the ions follow a strain.", "known_error": "It reads high. For about 35 chalcogenides, the value at 300 K was a median 1.3 times the measured one, and 1.1 to 2.1 for eight in ten. Such cells' Young's moduli average about 14% under the measured ones, so the speeds are probably a little low.", "longitudinal_and_transverse_speeds_km_per_s": [2.95, 1.66], "at_300_k_w_per_m_k": 0.38, "at_high_temperature_w_per_m_k": 0.39}, "thermodynamics": {"method": "Our harmonic sums over the same r²SCAN+rVV10 modes of our DFT code, at constant volume.", "known_error": "They weren't checked against measurements. They leave out anharmonicity, expansion, the glass transition and the configurational entropy.", "heat_capacity_j_per_g_k": {"100 K": 0.224, "150 K": 0.271, "200 K": 0.294, "250 K": 0.306, "300 K": 0.313, "400 K": 0.32, "500 K": 0.324, "600 K": 0.326}, "vibrational_entropy_at_300_k_j_per_k_and_mole_of_atoms": 38.4, "zero_point_energy_mev_per_atom": 28.0}, "vibrations": {"method": "Our sums over the same harmonic r²SCAN+rVV10 modes and Allen–Feldman diffusivities of our DFT code, with the cells pooled. A participation ratio is 1 where all atoms share a mode's energy equally.", "known_error": "They weren't checked against measurements. In four cells of various glasses, VASP's wavenumbers agreed within about 5 cm⁻¹ (root mean square). So small a cell describes the lowest band poorly, and overstates a localised mode's participation ratio.", "columns": ["per cent of the modes", "their mean diffusivity in mm²/s", "per cent of the conductivity at 300 K", "their mean participation ratio at Γ", "per cent of the infrared intensity at Γ, by the Born charges of every cell"], "by_wavenumber_per_cm": {"0 to 20": [0.8, 1.021, 5.5, 0.2, 0.0], "20 to 40": [5.1, 0.404, 14.4, 0.42, 0.5], "40 to 60": [8.9, 0.288, 17.7, 0.47, 1.2], "60 to 80": [11.4, 0.229, 18.0, 0.52, 2.3], "80 to 100": [10.7, 0.194, 14.2, 0.51, 3.1], "100 to 120": [7.9, 0.141, 7.6, 0.44, 4.0], "120 to 140": [4.5, 0.086, 2.6, 0.31, 3.4], "140 to 160": [4.4, 0.056, 1.6, 0.22, 5.3], "160 to 180": [6.3, 0.066, 2.7, 0.25, 6.3], "180 to 200": [7.6, 0.067, 3.3, 0.29, 11.8], "200 to 220": [7.0, 0.062, 2.8, 0.26, 15.2], "220 to 240": [6.9, 0.071, 3.1, 0.28, 16.9], "240 to 260": [7.2, 0.08, 3.5, 0.26, 13.4], "260 to 280": [6.0, 0.062, 2.2, 0.19, 9.7], "280 to 300": [3.5, 0.041, 0.8, 0.12, 4.8], "300 to 320": [1.7, 0.013, 0.1, 0.05, 2.1], "320 to 340": [0.1, 0.001, 0.0, 0.03, 0.1]}}, "dielectric_response": {"method": "Perturbation theory in r²SCAN+rVV10 by our DFT code, on one shifted k-point, with the ions' part from the harmonic modes at Γ. One soft mode can dominate that part in a cell, so these are medians over every cell.", "known_error": "These weren't checked against measurements, and defect levels in a quenched cell's gap can inflate them. In 99 chalcogenide cells the electronic constant was a median 6% above that of a method in VASP, and the static one 9%.", "electronic_dielectric_constant": 7.33, "static_dielectric_constant": 12.2, "mean_born_charges_e": {"Ga": 2.51, "Ge": 2.31, "Se": -1.76}}, "notes_on_the_results": {"remarks": ["One melt gave no relaxation. The relaxation stalled."]}, "run_times": ["r²SCAN+rVV10 relaxation, perturbation theory with a field and Allen–Feldman sums in our DFT code, 5 runs (98 to 102 atoms): 2,849 to 3,931 s each on 16 vCPUs (AMD EPYC)."]}